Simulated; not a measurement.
{"formula": "Ca8Zn2Sn", "space_group": "Imm2", "property": "Bader charges", "method": {"name": "r²SCAN, with Bader's analysis of the density", "program": "our DFT code", "known_error": "In our tests on over 100 crystals, our DFT code's and VASP's mean charges of an element differed by 0.01 e in the median, and by about 0.3 e at most, in perchlorates, where our DFT code's match a calculation with all the electrons."}, "notes": ["Sites are numbered by element in the order of the structure's list, and are given only where an element's atoms differ by 0.05 e or more.", "A Bader charge is not an oxidation state: in a salt it's usually smaller, and in an alloy it also counts how the atoms share the space.", "Our own script averages the atoms' charges, and gives any maximum of the density on a bond between two like atoms of a non-metal or metalloid to those atoms.", "Electrons between the atoms, as in an electride, count as an atom's unless the density has a maximum there.", "The values leave out spin–orbit coupling."], "caution": "The crystal's structure or ground state is in some doubt; see the notes after the results.", "structure": {"cell": {"a": 5.377, "b": 17.591, "c": 7.436}, "sites": [["Ca", "2a", 0, 0, 0], ["Ca", "2b", 0, 0.5, 0.2013], ["Ca", "4d", 0, 0.1594, 0.6329], ["Ca", "4d", 0, 0.2128, 0.093], ["Ca", "4d", 0, 0.3966, 0.7808], ["Zn", "4d", 0, 0.3404, 0.3866], ["Sn", "2a", 0, 0, 0.4241]], "relaxed_in": "r²SCAN", "starting_structure": "a calculated one from the Alexandria database"}, "values": {"mean_charges_e": {"Ca": 1.16, "Zn": -3.21, "Sn": -2.88}, "charges_of_unlike_sites_e": {"Ca1": 1.14, "Ca2": 1.23, "Ca3": 1.21, "Ca4": 1.13, "Ca5": 1.13}, "mean_basin_volumes_Å3": {"Ca": 19.5, "Zn": 66.0, "Sn": 64.0}}, "ground_state": {"method": "r²SCAN", "program": "our DFT code", "energy_above_hull_meV_per_atom": 38, "magnetic_order": "none"}, "notes_on_the_results": {"notes": ["The remaining notes are on the crystal's structure and ground state.", "No moments are counted, by the atomic spheres and the net moment, but the run that gives the ground state's energy is spin-polarised, which the real crystal may not be. Its spin density's absolute value adds up to 0.06 μB per atom. Other results here may be for a state without spin."]}, "run_times": {"this_property": ["Our DFT code, r²SCAN single point with Bader charges, 2 runs (11 atoms, 243 k-points, spin-polarised): 2.1 to 2.2 min each on 16 vCPUs (AMD EPYC)."]}}